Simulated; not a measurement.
{"formula": "IrSbAs", "space_group": "P2_1/c", "property": "band gap", "method": {"name": "HSE06, without phonons or spin–orbit coupling, but for the values that name the coupling", "program": "dft", "known_error": "In our tests on nine compounds of Pd, Pt or Ir without moments, none an oxide, fluoride or chloride, HSE06 missed the measured gap by 0.3 eV on average, either way."}, "notes": ["In our tests on eight semiconductors of Ru or Ir, HSE06's gaps were 0.3 eV wider than measured on average, and r²SCAN's were the nearer in six.", "HSE06's band edges were sought on its k-mesh, at points where the ground state's bands lie at or near their edges, and where its own levels pointed to a narrower gap. So a place that symmetry doesn't fix is usually taken from those bands, and is only rough.", "The change that spin–orbit coupling makes to the gap is from HSE06 made self-consistent with it.", "Coordinates of k are in the reciprocal axes of the conventional cell.", "The remaining notes are on the crystal's structure and ground state.", "The crystal lies 108 meV per atom above another structure of this formula, one from Alexandria in space group P2_1/c too but with its atoms arranged differently."], "structure": {"cell": {"a": 6.354, "b": 6.354, "c": 6.503, "beta": 113.93}, "sites": [["Ir", "4e", 0.2419, 0.0086, 0.2144], ["Sb", "4e", 0.1644, 0.6302, 0.3161], ["As", "4e", 0.3501, 0.1319, 0.6175]], "relaxed_in": "r²SCAN", "starting_structure": "a calculated one from the Materials Project"}, "values": {"band_gap_eV": 0.56, "gap_type": "indirect", "valence_top_at": "zone-boundary point k = (0.5, 0, 0)", "conduction_bottom_at": "near k = (0, 0, 0.25)", "least_direct_gap_eV": 1.01, "least_direct_gap_at": "zone-boundary point k = (0.5, 0, 0)", "band_gap_with_spin_orbit_eV": 0.57, "least_direct_gap_with_spin_orbit_eV": 1.01}, "measured": ["Measured on IrAsSb (phase not stated): band gap 0.4 eV (ceramic, approximate thermal gap, sintered sample, data up to 800 K, resistivity versus temperature)."], "ground_state": {"method": "r²SCAN", "program": "dft", "energy_above_hull_meV_per_atom": 108, "band_gap_eV": 0.25, "band_gap_with_spin_orbit_eV": 0.25, "magnetic_order": "none"}, "run_times": {"this_property": ["HSE06 single point with band energies, 2 runs (12 atoms): 9 s (20 k-points, bands at 3 k-points) and 56 s (72 k-points, bands at 9 k-points) on 16 vCPUs.", "HSE06+SOC single point with band energies (12 atoms, 20 k-points, bands at 3 k-points): 86 s on 32 vCPUs (Intel Xeon).", "Together these used 63 vCPU-minutes."]}}